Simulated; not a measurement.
{"formula": "Ba2Ag4SnGe3", "space_group": "P-4m2", "property": "electric field gradients and quadrupole couplings", "method": {"name": "r²SCAN", "program": "dft", "known_error": "In our tests on 74 crystals, 83 quadrupole couplings of various elements lay typically 10% from the measured ones, and within 25% four times in five, though small ones can be far off."}, "notes": ["The gradients are for atoms at rest. Vzz is the tensor's principal value of largest size. A coupling is the size of eQVzz/h, for the isotope's tabulated quadrupole moment Q (Stone, IAEA, INDC(NDS)-0833, 2021). A site's number counts its element's sites in the structure's order.", "Spin–orbit coupling is left out, which can move the gradients at and beside Sn. In our tests it moved some heavy elements' by next to nothing, and Bi's in Bi₂Se₃ by over half."], "values": {"sites": {"Ba": {"Vzz_1e21_V_per_m2": 2.89, "asymmetry": 0.32, "Vzz_axis": "along c", "isotope": "137Ba", "quadrupole_coupling_size_MHz": 16.5, "highest_NQR_line_MHz": 8.39}, "Ag1": {"Vzz_1e21_V_per_m2": 1.18, "asymmetry": 0.0}, "Ag2": {"Vzz_1e21_V_per_m2": 1.28, "asymmetry": 0.0}, "Ag3": {"Vzz_1e21_V_per_m2": -2.72, "asymmetry": 0.46}, "Sn": {"Vzz_1e21_V_per_m2": -17.7, "asymmetry": 0.0}, "Ge1": {"Vzz_1e21_V_per_m2": -10.3, "asymmetry": 0.0, "isotope": "73Ge", "quadrupole_coupling_size_MHz": 48.9, "highest_NQR_line_MHz": 8.14}, "Ge2": {"Vzz_1e21_V_per_m2": 2.54, "asymmetry": 0.14, "isotope": "73Ge", "quadrupole_coupling_size_MHz": 12.0, "highest_NQR_line_MHz": 2.0}}}, "structure": {"cell": {"a": 4.632, "c": 11.185}, "sites": [["Ba", "2g", 0, 0.5, 0.2405], ["Ag", "1a", 0, 0, 0], ["Ag", "1b", 0.5, 0.5, 0], ["Ag", "2g", 0, 0.5, 0.6402], ["Sn", "1c", 0.5, 0.5, 0.5], ["Ge", "1d", 0, 0, 0.5], ["Ge", "2g", 0, 0.5, 0.8773]], "relaxed_in": "r²SCAN", "starting_structure": "a calculated one from the Alexandria database"}, "ground_state": {"method": "r²SCAN", "program": "dft", "energy_above_hull_meV_per_atom": 80, "magnetic_order": "none"}, "notes_on_the_results": {"notes": ["At Ag1, Ag2, Ag3, Sn, Ge1 and Ge2, a coarser mesh of k-points may change the gradient by up to a quarter, or by 0.04 × 10²¹ V/m² where it is small."]}, "run_times": {"this_property": ["r²SCAN single point with electric field gradients (10 atoms, 1,620 k-points): 29 s on 16 vCPUs (AMD EPYC).", "r²SCAN single point with electric field gradients (10 atoms, 768 k-points): 58 s on 4 vCPUs (AMD EPYC).", "Together these used 12 vCPU-minutes."]}}